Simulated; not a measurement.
{"formula": "Al2CS", "space_group": "I-42d", "property": "lattice thermal conductivity", "of": {"temperature_K": 300}, "method": {"name": "the phonons' Boltzmann equation with three-phonon, four-phonon and isotope scattering, and wave-like tunnelling between branches, on forces from r²SCAN", "program": "The DFT code, phono3py 4.13 and FourPhonon 1.3, with our own scripts for the force constants", "known_error": "In our test of r²SCAN near 300 K on 44 crystals that are bonded in three dimensions, it lay typically 13% above single crystals' measured values and 50% above polycrystals', and one in ten was off by a factor of 2."}, "notes": ["The crystal is taken as perfectly ordered, and any mixing of its elements on one kind of site, as in a solid solution, would usually lower the conductivity, and greatly if their masses differ widely.", "The conductivity is a mean over directions, for the perfect lattice as it is at 0 K, whether or not that survives to this temperature.", "The force constants were fitted to the forces in 140 randomly displaced supercells, with Born charges found by perturbation theory with r²SCAN.", "The strongest bonds set the cubic forces' share, which says little of a loosely held atom.", "The carriers' medians are weighted by the heat that each mode carries, and that of the free path needn't be the product of the other two. These medians follow whichever modes still carry the heat, so more scattering can raise them.", "Branches are counted from the lowest at each wavevector.", "The phonons' mesh has 1,210 wavevectors, and a listed mode's share of the heat is that of all its equivalent wavevectors together. The modes nearest Γ also stand for the longer waves that the mesh misses, so their shares, and those of the lowest frequencies, depend on the mesh.", "The grains' walls are taken to scatter every phonon. The values by axis within one grain have the bulk crystal's tunnelling.", "Wavevectors q are in the reciprocal axes of the conventional cell.", "The remaining notes are on the crystal's structure and ground state.", "The gap in r²SCAN is typically 20 to 30% too narrow, by our tests."], "structure": {"cell": {"a": 5.015, "c": 9.68}, "sites": [["Al", "8d", 0.1762, 0.25, 0.125], ["C", "4a", 0, 0, 0], ["S", "4b", 0, 0, 0.5]], "relaxed_in": "r²SCAN", "starting_structure": "a calculated one from the Open Quantum Materials Database"}, "values": {"conductivity_W_per_m_K": 65, "conductivity_by_axis_W_per_m_K": {"a": 62, "b": 62, "c": 69}, "isotopically_pure_conductivity_W_per_m_K": 66, "conductivity_in_100_nm_grains_W_per_m_K": 28, "conductivity_by_axis_within_one_100_nm_grain_W_per_m_K": {"a": 29, "b": 29, "c": 27}, "frequency_below_which_heat_is_carried_in_100_nm_grains_cm-1": {"50%": 174, "90%": 293}, "percent_of_heat_by_the_lowest_three_branches_in_100_nm_grains": 54, "lattice_thermal_diffusivity_mm2_per_s": 33, "isochoric_heat_capacity_MJ_per_m3_K": 1.98, "heat_carriers": {"median_free_path_nm": 130, "median_speed_km_per_s": 4.4, "median_lifetime_ps": 26, "percent_of_heat_capacity_that_carries_half_the_heat": 3.0}, "frequency_below_which_heat_is_carried_cm-1": {"50%": 131, "90%": 268}, "percent_of_heat_by_frequency_cm-1": {"0 to 50": 7, "50 to 100": 25, "100 to 150": 29, "150 to 200": 13, "200 to 250": 11, "250 to 300": 10, "over 300": 4}, "percent_of_heat_by_branch": {"1": 29, "2": 22, "3": 21, "4": 4, "5": 4, "6": 4, "7 to 24": 16}, "modes_that_carry_the_most_heat": [{"branch": 3, "at": "q = (1/11, 0, 1/5)", "equivalent_wavevectors": 8, "frequency_cm-1": 86, "speed_km_per_s": 9.0, "lifetime_ps": 62, "percent_of_heat": 2.8}, {"branch": 3, "at": "q = (1/11, 0, 0)", "equivalent_wavevectors": 4, "frequency_cm-1": 50, "speed_km_per_s": 8.3, "lifetime_ps": 120, "percent_of_heat": 2.5}, {"branch": 1, "at": "q = (1/11, 0, 1/5)", "equivalent_wavevectors": 8, "frequency_cm-1": 38, "speed_km_per_s": 4.2, "lifetime_ps": 180, "percent_of_heat": 1.8}, {"branch": 3, "at": "q = (0, 0, 1/5)", "equivalent_wavevectors": 2, "frequency_cm-1": 56, "speed_km_per_s": 8.1, "lifetime_ps": 150, "percent_of_heat": 1.8}, {"branch": 2, "at": "q = (1/11, 1/11, 1/5)", "equivalent_wavevectors": 8, "frequency_cm-1": 55, "speed_km_per_s": 5.1, "lifetime_ps": 120, "percent_of_heat": 1.5}, {"branch": 1, "at": "q = (1/11, 0, 2/5)", "equivalent_wavevectors": 8, "frequency_cm-1": 74, "speed_km_per_s": 6.0, "lifetime_ps": 94, "percent_of_heat": 1.4}, {"branch": 3, "at": "q = (2/11, 1/11, 1/5)", "equivalent_wavevectors": 16, "frequency_cm-1": 141, "speed_km_per_s": 8.7, "lifetime_ps": 22, "percent_of_heat": 1.3}, {"branch": 1, "at": "q = (2/11, 1/11, 1/5)", "equivalent_wavevectors": 16, "frequency_cm-1": 71, "speed_km_per_s": 5.0, "lifetime_ps": 64, "percent_of_heat": 1.3}], "heat_capacity_weighted_anharmonic_linewidth_percent_of_frequency": 0.29, "cubic_forces_at_classical_thermal_displacements_percent_of_harmonic": 14, "four_phonon_percent_of_heat_carrying_phonons_scattering": 5, "tunnelling_percent_of_conductivity": 0}, "ground_state": {"method": "r²SCAN", "program": "dft", "energy_above_hull_meV_per_atom": 0, "magnetic_order": "none"}, "notes_on_the_results": {"notes": ["The conductivity would be 7% higher without four-phonon scattering, and 2% lower in the relaxation-time approximation.", "Our own correction for the longest sound waves, which phono3py's mesh samples poorly, gives 8% of the conductivity.", "By the fitted force constants, the lowest optical mode at Γ is 202 cm⁻¹, with 74% of its kinetic energy on Al and 25% on S; and the lowest mode of the waves that double the cell, at q = (1/2, 0, 1/2), is 150 cm⁻¹, with 68% of its kinetic energy on Al, 18% on S and 14% on C.", "A separate calculation of its harmonic spectrum, by frozen waves, found no imaginary mode at its own wavevectors."]}, "run_times": {"this_property": ["Drawing of randomly displaced supercells: 2 s on 4 vCPUs (Intel Xeon).", "r²SCAN single point, 58 runs (40 atoms): from 6 s (12 k-points) to 10 s (24 k-points) on 16 vCPUs, summing to 6.7 min.", "r²SCAN single point, 86 runs: from 7 s (24 atoms, 18 k-points) to 18 s (32 atoms, 18 k-points) on 4 vCPUs (AMD EPYC), summing to 16 min.", "r²SCAN DFPT permittivity and Born charges with their ground state (8 atoms, 128 k-points, further k-points of its own for the field's response): 10 s on 4 vCPUs (Intel Xeon 6975P-C).", "phono3py and FourPhonon, phonon Boltzmann transport with three-phonon scattering and randomly sampled four-phonon processes, after a fit of force constants to given forces (8 atoms, 1,210 three-phonon q-points): 2.9 min on 16 vCPUs (AMD EPYC).", "Together these used 3.6 vCPU-hours."]}}